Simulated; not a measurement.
{"formula": "NaTlOsCl6", "space_group": "C2", "property": "band gap", "method": {"name": "HSE06, without phonons or spin–orbit coupling", "program": "dft", "known_error": "In our one test on a magnet of a 4d or 5d metal HSE06's gap was about 2 eV wider than the measured one, and in 44 magnetic insulators of 3d metals it missed by 0.7 eV on average."}, "notes": ["Whether the gap is direct is judged in the zone of the magnetic cell, which is twice as large as the crystal's primitive cell and folds its bands.", "Spin–orbit coupling, which is left out, may change this gap.", "The remaining notes are on the crystal's structure and ground state.", "The magnetic orders were compared without spin–orbit coupling, which is strong on Os, and can change which is lowest.", "r²SCAN+rVV10 can choose the wrong magnetic order, or give one to a crystal that really has none."], "caution": "The crystal's structure or ground state is in some doubt; see the notes after the results.", "structure": {"cell": {"a": 6.997, "b": 11.164, "c": 6.452, "beta": 91.85}, "sites": [["Na", "2a", 0, 0, 0], ["Tl", "2b", 0, 0.3127, 0.5], ["Os", "2a", 0, 0.6489, 0], ["Cl", "4c", 0.1437, 0.7995, 0.2018], ["Cl", "4c", 0.1597, 0.5054, 0.2039], ["Cl", "4c", 0.2453, 0.1417, 0.2292]], "relaxed_in": "r²SCAN+rVV10", "starting_structure": "a calculated one from the Alexandria database"}, "values": {"band_gap_eV": 1.47, "gap_type": "indirect", "least_direct_gap_eV": 1.59, "band_gap_with_spin_orbit_eV": null}, "ground_state": {"method": "r²SCAN+rVV10", "program": "dft", "energy_above_hull_meV_per_atom": 74, "band_gap_eV": 0.36, "band_gap_with_spin_orbit_eV": 0.28, "magnetic_order": "antiferromagnetic"}, "notes_on_the_results": {"notes": ["HSE06 with spin–orbit coupling isn't set up here for magnets. The change that the coupling makes in r²SCAN+rVV10 would leave a gap of 1.38 eV, but what it does to this partly filled shell there needn't hold in HSE06.", "The remaining notes are on the crystal's structure and ground state.", "The crystal's relaxation began in space group P312 with 9 atoms in the primitive cell, and didn't keep that symmetry."]}, "run_times": {"this_property": ["HSE06 single point with band energies (18 atoms, 18 k-points, bands at 4 k-points, spin-polarised): 51 s on 16 vCPUs (AMD EPYC)."]}}